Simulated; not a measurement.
{"property": "how strain changes a hop's barrier", "host": "rhombohedral LaAlO3", "formula": "LaAlO3", "defect": "an interstitial C", "symbol": "C_i", "method": "Plane-wave PAW DFT, in a supercell of 160 sites with one k-point away from Γ, Gaussian smearing of 0.01 eV and no symmetry, at 0 K and without vibrations, dispersion or spin–orbit coupling. The starts are the lowest form and the highest saddle of the lowest path for long-range travel that a search with elastic bands had found in r²SCAN, without strain and with an older build. r²SCAN relaxed the atoms to 0.005 eV/Å without strain, and to 0.01 at each strain of the series. The saddle, to twice those forces, came from a minimum-mode search that tested its curvature and order once but not its ends, and was mostly followed by relaxations across that mode and our own Newton steps along it. HSE06 and PBEsol each moved the atoms again, without strain. Each method has its own lattice and elastic constants, and its cutoff's middle is 570 eV in r²SCAN, 510 eV in HSE06 and 510 eV in PBEsol. Each relaxed cell was searched for lower electronic states. A strained one starts from the unstrained structure and magnetic order, so another form may come lower under strain. Dipoles come from the stress less the perfect supercell's, averaged over the defect's own symmetry. Charged formation energies have Kumagai and Oba's correction, with r²SCAN's static permittivity and its slope in the strain. Their dipoles take the band edge's own slope, in place of the program's estimated offset. A barrier is a plain difference of energies.", "known_error": "This kind missed its check against measurements. The main methods missed five measured migration volumes, all small, by 93% of their mean size on average. Only one was in a host with a gap, germanium, where r²SCAN has the right sign but over twice the size. No saddle's anisotropy was checked. A migration volume can depend on the supercell's size, mostly in oxides and Ge. In r²SCAN a larger supercell changed 13 of 77 migration volumes by over 10% and 0.5 Å³, with a median of 19% among those. Ten of them were among the 32 in oxides, and two among the five in Ge.", "definitions": "Strain and stress are positive in tension. The conventional cell's a lies along x and its b in the plane of x and y, and tensors are listed as xx, yy, zz, yz, xz and xy. The elastic dipole is minus the formation energy's slope in the strain, with the atoms' chemical potentials fixed. The relaxation volume is that energy's slope in the pressure, where 1 Å³ is 6.24 meV/GPa. It's the crystal's change of volume at a fixed number of sites. An atom's listed neighbours are only its nearest, and may leave out bonds that are over about a tenth longer. A charged defect's values depend on where its electrons go, and have the Fermi level tied to the valence band's top unless they name the conduction band. Where a strain splits either edge, dipoles and slopes take its mean. The barrier is the saddle's energy over the lowest form's, which needn't lie beside it, and leaves out the defect's formation. The migration dipole is the saddle's less the mean over the lowest form's orientations, and a positive migration volume means that pressure raises the barrier. Under biaxial strain the crystal is a film on the named plane with a free face, and under uniaxial stress a bar along the named direction with free sides, both by linear elasticity. Slopes are for the printed orientation under each equivalent plane or direction. The series takes at each sign the one that lowers the energy most, as if the defect could turn, and does so for the form and the saddle separately, so it gives the easiest copy of this hop, which needn't be enough for long-range travel. The barrier's slopes hold only while a strain splits the lowest form's orientations by less than kT.", "notes": ["This host's stress is far from linear in a strain of 1%, so its elastic constants, and the volumes and slopes that rest on them, are rough.", "Another form lay within 0.15 eV of the lowest, and could fall below it under strain.", "Another path's top lay within 0.15 eV of this saddle, and could come lower under strain.", "This charge needn't be the stable one at a given Fermi level.", "At a biaxial strain of +2% in r²SCAN, the lowest form may have changed its form, as an atom moved 0.64 Å.", "The series has no value for the lowest form at a biaxial strain of -2% and a biaxial strain of -1%, since the whole supercell distorted, so the strained host may not be stable around it.", "At a biaxial strain of -2% in r²SCAN, the saddle may have changed its form, as an atom moved 0.52 Å and its energy is 161 meV higher than the stresses account for.", "At a biaxial strain of -1% in r²SCAN, the saddle may have changed its form, as an atom moved 0.55 Å and its energy is 23 meV lower than the stresses account for.", "At a uniaxial strain of -1% in r²SCAN, the saddle may have changed its form, as an atom moved 0.34 Å."], "host_crystal": {"space_group": "R-3c", "a_b_c_Å": {"r²SCAN": [5.369, 5.369, 13.111], "HSE06": [5.359, 5.359, 13.07], "PBEsol": [5.354, 5.354, 13.05]}, "volume_per_atom_Å3": {"r²SCAN": 10.91, "HSE06": 10.83, "PBEsol": 10.8}, "bulk_modulus_GPa": {"r²SCAN": 200, "HSE06": 200, "PBEsol": 195}, "elastic_constants_in_r²SCAN_GPa": {"C11": 335, "C12": 164, "C13": 95, "C14": 47, "C24": -47, "C33": 427, "C44": 114, "C56": 47, "C66": 86}, "band_gap_eV": {"r²SCAN": 4.39, "HSE06": 5.46, "PBEsol": 3.94}, "gap_under_pressure_meV_per_GPa": {"r²SCAN": -5.9, "HSE06": -9.1, "PBEsol": -7.3}}, "lowest_form": {"charge": -2, "net_spin_μB": 0, "structure_in_r²SCAN": {"point_group_within_0.1_Å": "1", "in_words": "One C has 1 O at 1.45 Å, 1 Al at 1.92 Å, 1 Al at 2.16 Å, 1 La at 2.39 Å and 2 La at 2.59 to 2.71 Å, and lies 0.32 Å from a site of O, which in the perfect crystal has 6 neighbours at a mean 2.42 Å. One O lies between the sites, with 1 C at 1.45 Å, 1 Al at 1.82 Å and 2 La at 2.23 Å. The host's other largest moves are O by 0.59 Å.", "nearest_atoms_Å": ["O 0.32 0.61 0.22", "C -0.32 -0.61 -0.22", "Al 1.32 0.32 -1.27", "Al -1.55 -1.33 1.06", "O 1.77 2.21 -0.35", "La -1.55 1.79 -0.11", "La 1.25 0.20 2.21", "La -1.40 -1.25 -2.25", "La 1.17 -2.74 -0.08"]}, "Bader_charges_and_volumes_in_r²SCAN": "C -1.22 e and 11.3 Å³; O -1.32 e and 8.6 Å³; the perfect host's Al +2.60 e and 3.0 Å³; the perfect host's La +2.14 e and 16.6 Å³; the perfect host's O -1.58 e and 11.6 Å³", "elastic_dipole_eV": {"r²SCAN": [22.9, 23.2, 25.2, -1.7, -3.5, 7.9], "HSE06": [22.4, 23.3, 26.5, -0.6, -2.8, 9.9], "PBEsol": [20.0, 21.8, 24.9, 0.3, -2.6, 9.4]}, "relaxation_volume_Å3": {"r²SCAN": 19.0, "HSE06": 19.2, "PBEsol": 18.2}, "relaxation_volume_with_the_Fermi_level_at_the_conduction_band_Å3": {"r²SCAN": 20.9, "HSE06": 22.1, "PBEsol": 20.6}}, "saddle": {"charge": -2, "net_spin_μB": 0, "structure_in_r²SCAN": {"point_group_within_0.1_Å": "1", "in_words": "One C lies between the sites, with 1 Al at 1.83 Å, 1 O at 1.86 Å, 1 O at 2.02 Å and 2 La at 2.26 to 2.27 Å. One O has 1 Al at 1.79 Å, 1 C at 2.02 Å and 2 La at 2.24 to 2.33 Å, and lies 0.67 Å from a site of O, which in the perfect crystal has 6 neighbours at a mean 2.42 Å. The host's other largest moves are O by 0.47 Å and O by 0.34 Å.", "nearest_atoms_Å": ["C 0.98 0.19 -0.17", "O -0.98 -0.19 0.17", "Al -1.70 0.84 -1.10", "Al 1.09 -0.87 1.31", "O 2.81 0.19 0.15", "La -1.61 -2.33 0.02", "La 1.13 2.43 0.05", "La 1.12 -0.77 -2.23", "La -1.59 0.83 2.18", "O -3.31 0.29 -0.10"]}, "Bader_charges_and_volumes_in_r²SCAN": "C -1.22 e and 10.8 Å³; O -1.39 e and 10.4 Å³", "elastic_dipole_eV": {"r²SCAN": [38.2, 20.8, 29.1, -2.1, 0.7, 1.4], "HSE06": [38.9, 20.2, 30.6, -2.2, 0.9, 1.7], "PBEsol": [34.6, 18.7, 28.1, -2.9, 0.7, 1.4]}, "relaxation_volume_Å3": {"r²SCAN": 23.5, "HSE06": 23.9, "PBEsol": 22.3}, "relaxation_volume_with_the_Fermi_level_at_the_conduction_band_Å3": {"r²SCAN": 25.4, "HSE06": 26.8, "PBEsol": 24.6}}, "hop": {"largest_moves_between_its_ends": "C by (2.3, 0.0, 0.0) Å, O by (0.4, 1.1, 0.2) Å and O by (0.9, 0.0, -0.2) Å", "barrier_eV": {"r²SCAN": 2.11, "HSE06": 2.26, "PBEsol": 2.2}, "migration_dipole_eV": {"r²SCAN": [15.2, -2.2, 3.9, -2.1, 0.7, 1.4], "HSE06": [16.0, -2.7, 4.1, -2.2, 0.9, 1.7], "PBEsol": [13.7, -2.2, 3.3, -2.9, 0.7, 1.4]}, "migration_volume_Å3": {"r²SCAN": 4.5, "HSE06": 4.7, "PBEsol": 4.1}, "slopes_of_the_barrier": {"meV_per_%_of_biaxial_strain": {"(0 0 1)": {"r²SCAN": -113, "HSE06": -115, "PBEsol": -99}}, "meV_per_%_of_strain_under_uniaxial_stress": {"[1 0 0]": {"r²SCAN": -174, "HSE06": -185, "PBEsol": -179}, "[1 1 0]": {"r²SCAN": 34, "HSE06": 37, "PBEsol": 55}, "[0 1 0]": {"r²SCAN": 64, "HSE06": 72, "PBEsol": 85}}}, "classical_rates_with_an_assumed_prefactor_of_1e13_per_s": {"at_400_°C": {"log10_of_hops_per_s": {"r²SCAN": -2.8, "HSE06": -3.9, "PBEsol": -3.5}, "factor_at_1_GPa_of_pressure": {"r²SCAN": 0.61, "HSE06": 0.6, "PBEsol": 0.65}, "range_of_the_methods_in_decades": 1.1}}}, "agreement_of_the_methods": "Each of the defect's volumes and slopes has 3 methods. Of the 9 that aren't close to zero, they agree on every sign, and their range is a median 8% of the largest size.", "series_in_r²SCAN": {"hydrostatic_pressure": {"volume_change_%": [-1.5, 0.0, 1.5], "pressure_GPa": [3.11, 0.0, -2.89], "lowest_form": {"mean_distance_from_C_to_its_1_nearest_O_Å": [1.447, 1.451, 1.456]}, "saddle": {"mean_distance_from_C_to_its_1_nearest_Al_Å": [1.821, 1.827, 1.833]}, "barrier_eV": [2.197, 2.114, 2.028]}, "biaxial_strain_on_(0 0 1)": {"strain_%": [-2.0, -1.0, 0.0, 1.0, 2.0], "stress_GPa": [-9.87, -4.75, 0.0, 4.41, 8.51], "volume_change_per_unit_strain": 1.56, "lowest_form": {"mean_distance_from_C_to_its_1_nearest_O_Å": [null, null, 1.451, 1.452, 1.413]}, "saddle": {"mean_distance_from_C_to_its_1_nearest_Al_Å": [1.826, 1.827, 1.827, 1.832, 1.838]}, "barrier_eV": [null, null, 2.114, 2.003, 1.936]}, "uniaxial_stress_along_[1 0 0]_unless_another_is_named": {"strain_%": [-1.0, 0.0, 1.0], "stress_GPa": [-2.92, 0.0, 3.09], "volume_change_per_unit_strain": 0.35, "lowest_form": {"direction": ["[0 1 0]", null, "[1 1 0]"], "mean_distance_from_C_to_its_1_nearest_O_Å": [1.447, 1.451, 1.445]}, "saddle": {"direction": ["[0 1 0]", null, "[1 0 0]"], "mean_distance_from_C_to_its_1_nearest_Al_Å": [1.825, 1.827, 1.827]}, "barrier_eV": [2.164, 2.114, 2.062]}}, "run_times": ["r²SCAN relaxation and search for lower states of the perfect supercell, in the DFT code (160 atoms): 339 s on 8 vCPUs (AMD EPYC).", "r²SCAN relaxation and search for lower states, in the DFT code (161 atoms): 242 s on 8 vCPUs (AMD EPYC 9755).", "r²SCAN relaxations and searches for lower states under strain of the perfect supercell, in the DFT code, 5 runs (160 atoms): 477 to 950 s each on 8 vCPUs (AMD EPYC).", "r²SCAN relaxations and searches for lower states under strain, in the DFT code (161 atoms): 2,874 s on 8 vCPUs (AMD EPYC 9755).", "r²SCAN saddle search and search for lower states, in the DFT code (161 atoms): 1,387 s on 8 vCPUs (AMD EPYC 9755).", "r²SCAN saddle searches and searches for lower states under strain, in the DFT code (161 atoms): 9,221 s on 8 vCPUs (AMD EPYC 9755).", "HSE06 relaxation and search for lower states of the perfect supercell, in the DFT code (160 atoms): 37 s on one H200.", "HSE06 relaxation and search for lower states, in the DFT code (161 atoms): 35 s on one H100.", "HSE06 saddle search and search for lower states, in the DFT code (161 atoms): 38 s on one H100.", "PBEsol relaxation and search for lower states of the perfect supercell, in the DFT code (160 atoms): 165 s on 8 vCPUs (AMD EPYC).", "PBEsol relaxation and search for lower states, in the DFT code (161 atoms): 308 s on 8 vCPUs (AMD EPYC 9755).", "PBEsol saddle search and search for lower states, in the DFT code (161 atoms): 277 s on 8 vCPUs (AMD EPYC 9755)."]}